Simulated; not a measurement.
{"formula": "CsOH·2H2O", "space_group": "Pca2_1", "property": "point defect", "of": {"defect": "Pr on Cs's site", "site_is_one_of": [["Cs", "4a", 0.0797, 0.0623, 0], ["Cs", "4a", 0.154, 0.4028, 0.3882]]}, "method": {"name": "HSE06 supercell at one k-point, with the atoms held where r²SCAN left them after a search in PBEsol, and corrected for its size, with the 4f electrons of Pr held in the core, as many as Pr³⁺ has", "program": "VASP 6.6.1, with our DFT code for the band gap and the permittivities, and pydefect 0.10.1 for the correction", "known_error": "This sort of defect wasn't checked systematically, but donors' levels deeper than 0.1 eV were 0.3 eV from measured ones on average, and anion vacancies' 0.5 eV; any level at which the 4f shell of Pr gains or loses an electron is missing, and so is any charge that needs one."}, "notes": ["Charges from +2 to 0 were calculated, in a supercell of 144 atoms whose images lie 11.3 Å apart. There, at one mean-value k-point, away from Γ, VASP relaxed 13 defect structures with PBEsol, and then, with r²SCAN, the best at each charge that the defect held. A relaxation stops, often at its first step in the second functional, once it is predicted to gain under 4 meV more in the first or 8 meV in the second, and that gain is counted. One that runs out of steps may have up to 50 meV left. The size correction (after Kumagai and Oba) uses a static permittivity of 6.6 to 10.0 by axis.", "Only the nearest neighbours are listed, so longer bonds may be left out.", "The remaining notes are on the crystal's structure and ground state.", "The gap in r²SCAN is typically 20 to 30% too narrow, by our tests."], "caution": "Some of these results are doubtful; see the notes after them.", "values": {"host_band_gap_eV": 6.43, "stable_charges": [2, 0], "further_charges_may_be_stable": true, "transition_levels": [{"charges": "+2/0", "above_valence_band_eV": 5.45, "below_conduction_band_eV": 0.97}]}, "structure": {"cell": {"a": 13.205, "b": 6.745, "c": 9.038}, "sites": [["Cs", "4a", 0.0797, 0.0623, 0], ["Cs", "4a", 0.154, 0.4028, 0.3882], ["O", "4a", 0.0093, 0.3114, 0.6728], ["O", "4a", 0.0597, 0.6843, 0.7395], ["O", "4a", 0.1255, 0.5251, 0.0047], ["O", "4a", 0.1448, 0.8955, 0.3614], ["O", "4a", 0.197, 0.1921, 0.6934], ["O", "4a", 0.2287, 0.8069, 0.6252], ["H", "4a", 0.0341, 0.7507, 0.2454], ["H", "4a", 0.0439, 0.5447, 0.7108], ["H", "4a", 0.0719, 0.5864, 0.0708], ["H", "4a", 0.108, 0.5795, 0.9071], ["H", "4a", 0.1267, 0.7213, 0.692], ["H", "4a", 0.1232, 0.2265, 0.686], ["H", "4a", 0.1777, 0.8663, 0.4588], ["H", "4a", 0.1962, 0.8669, 0.2844], ["H", "4a", 0.2051, 0.0529, 0.6644], ["H", "4a", 0.2246, 0.707, 0.0889]], "relaxed_in": "r²SCAN", "starting_structure": "a measured one from the Crystallography Open Database"}, "ground_state": {"method": "r²SCAN", "program": "our DFT code", "energy_above_hull_meV_per_atom": 0, "magnetic_order": "none"}, "notes_on_the_results": {"notes": ["VASP then ran HSE06 on three of the defect's structures and on the perfect cell, with the atoms held. Those are the states that were stable in r²SCAN or might become so, and the hybrid hasn't tested any other charge. The valence-band top is the perfect cell's highest level, moved by r²SCAN's step from its k-point to the true top, and the gap of 6.4 eV is HSE06's by our DFT code.", "As the Fermi level rises through the gap, the defect's charge goes from +2 to 0. (+2/0) lies 5.45 eV above the valence-band top and 0.97 eV below the conduction-band bottom. It takes more than one electron at once (negative U), and there the charge +1 lies 0.11 eV higher. No negative state was found to be stable in the gap.", "Counting from the valence-band top, the study from r²SCAN's energies, in the same gap, has (+2/0) at 5.43 eV.", "At a charge of +2, it has 7 O at 2.33 to 2.61 Å and 12 H at 2.53 to 3.33 Å, where Cs had 16 H at 3.02 to 3.66 Å and 11 O at 3.18 to 3.67 Å (of which 4 O are now 3.92 to 4.46 Å away and 4 H are now 3.85 to 4.47 Å away), and lies 1.0 Å off the site, and one O atom has moved 1.6 Å towards the defect's site. At a charge of 0, it has 4 O at 2.38 to 2.48 Å and 10 H at 2.75 to 3.31 Å, where Cs had 16 H at 3.02 to 3.66 Å and 11 O at 3.18 to 3.67 Å (of which 7 O are now 3.82 to 4.36 Å away and 6 H are now 3.69 to 4.58 Å away), and lies 0.8 Å off the site, and one O atom has moved 1.9 Å towards the defect's site.", "It didn't settle on every site, so a lower one may have been missed. The 4f electrons of Pr are held in the core, so any band edge, level or trapping that they would bring is left out. No run was made at a negative charge, since the search stops where PBEsol shows no level of the defect's own for more electrons, so such a state isn't ruled out.", "HSE06 often makes so wide a gap too narrow, by a few tenths of an eV or, in the widest, by over 2 eV, so levels may lie further from one edge or both than is given, and one just inside the true gap may be missed."]}, "run_times": {"this_property": ["Our DFT code, r²SCAN single point (72 atoms, 12 k-points): 23 s on 16 vCPUs (Intel Xeon).", "Our DFT code, HSE06 single point (72 atoms, 8 k-points): 76 s on 32 vCPUs (AMD EPYC).", "Our DFT code, r²SCAN single point with band energies (72 atoms, 32 k-points, bands at 4 k-points): 21 s on 16 vCPUs (Intel Xeon).", "Our DFT code, r²SCAN DFPT Γ-point phonons, permittivity and Born charges with their ground state (72 atoms, 12 k-points, further k-points of its own for the field's response): 4.8 min on 16 vCPUs (Intel Xeon).", "pydefect, finite-size charge corrections, 11 runs: 2 to 4 s each on 4 vCPUs (AMD EPYC), summing to 34 s.", "Its runs, timed or not, include those on the perfect crystal, and the semilocal search for the defect's structures."]}}